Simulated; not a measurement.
{"formula": "EuF2", "space_group": "Fm-3m", "property": "relaxed structure and ground state", "method": {"name": "AM05", "program": "VASP 6.6.1", "in_general": "The crystal is relaxed with density functional theory in VASP, a plane-wave PAW code, using AM05, a GGA functional, with spin. DFT starts from a learned potential's guess (PET-MAD or PET-OMat) where that lies near the starting structure, and from the starting structure too where the guess goes far. A few collinear magnetic orders are tried wherever a moment survives, and the relaxation keeps the starting symmetry unless such an order lowers it. All this is at 0 K, for perfectly ordered crystals, without zero-point energy, spin–orbit coupling, a Hubbard U or long-range dispersion forces. VASP gives the energies, forces and stresses, and our own optimiser moves the atoms and the cell, with the stress corrected for the finite cutoff.", "caveats": ["The ground state's runs didn't search the filling of the open d or f shell, so a state of lower energy, perhaps with a gap, may have been missed."]}, "notes": ["Eu's 4f electrons are in the valence. Functionals often place such levels poorly, and we haven't tested AM05 on them."], "values": {"volume_Å3_per_atom": 16.21, "density_g_per_cm3": 6.49, "band_gap_eV": 0.0, "magnetic_order": "ferromagnetic", "net_spin_moment_μB_per_formula_unit": 7.0, "largest_atomic_spin_moment_μB": 6.71}, "structure": {"cell": {"a": 5.794}, "sites": [["Eu", "4a", 0, 0, 0], ["F", "8c", 0.25, 0.25, 0.25]], "relaxed_in": "AM05", "starting_structure": "a measured one from the Crystallography Open Database", "before_relaxation": {"space_group": "Fm-3m", "cell": {"a": 5.796}, "sites": [["Eu", "4a", 0, 0, 0], ["F", "8c", 0.25, 0.25, 0.25]]}}, "measured": ["Measured at an unlisted temperature: a = 5.796 Å (Naturwissenschaften 26, 495, 1938; COD 1010395). Cells that old were often given in kX units, and so may be 0.2% too short. The relaxed volume is 0.1% smaller."], "notes_on_the_results": {"notes": ["Relaxed EuF₂: space group Fm-3m, 3 atoms in the primitive cell, 16.21 Å³ per atom, 6.49 g/cm³", "Neighbours: Eu has 8 F at 2.51 Å [EuF₈ cube]. F has 4 Eu at 2.51 Å.", "Elemental F couldn't be calculated in AM05, so there is no formation energy.", "Magnetism: ferromagnetic, with a net moment of 7.00 μB per formula unit (μ₀M = 1.678 T). The moments within atomic spheres, whose radii are about 0.4 of each atom's shortest bond and so grow with it, are Eu 6.71 μB.", "This is the lowest state found from 12 collinear starts. On the structure relaxed from parallel spins, rougher runs with fewer k-points give the states these energies in meV per Eu, by the share of Eu–Eu pairs that are opposed: parallel, 0; 2/3 at 4.08 Å and 1/3 at 5.77 Å, +3.8; 2/3 at 4.08 Å and none at 5.77 Å, +5.1; half at 4.08 Å and all at 5.77 Å, +7.1. With each relaxed and with the full k-points, the best other state lies 8.9 meV per Eu higher.", "Band gap (AM05): none, as the valence and conduction bands overlap, by at least 0.09 eV. The density of states at the Fermi level, averaged over about 0.1 eV, is 0.23 per eV per atom. Its spin polarisation is 100%, in favour of the majority spin. It is a half-metal: the minority spin has a gap of 7.22 eV, with the Fermi level 7.07 eV above the gap's lower edge."]}, "run_times": {"this_calculation": ["VASP, AM05 single point, 18 runs (spin-polarised): from 13 s (3 atoms, 5×5×5 k-mesh, light settings) to 50 min (12 atoms, 864 k-points) on 16 vCPUs, summing to 61 min.", "The learned potential PET-OMat, finite-difference Hessian to precondition DFT's relaxation, 5 runs: from 7 s (3 atoms) to 16 s (12 atoms) on 4 vCPUs (Intel Xeon), summing to 51 s.", "VASP, AM05 relaxation, 5 runs (spin-polarised): from 79 s (3 atoms, 13×13×13 k-mesh, 3 steps) to 57 min (12 atoms, 864 k-points, 3 steps) on 16 vCPUs, summing to 67 min.", "VASP, AM05 single point with band energies (3 atoms, 3,456 k-points, bands at 360 k-points, spin-polarised): 1.9 min on 16 vCPUs (AMD EPYC).", "Together these used 35 vCPU-hours."]}}